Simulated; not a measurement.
{"formula": "Pt5Cu2Ga", "space_group": "Pbam", "property": "electric field gradients and quadrupole couplings", "method": {"name": "r²SCAN", "program": "dft", "known_error": "These runs use's own PAW data, which differ from the ground state's."}, "notes": ["The gradients are for atoms at rest. Vzz is the tensor's principal value of largest size. A coupling is the size of eQVzz/h, for the isotope's tabulated quadrupole moment Q (Stone, IAEA, INDC(NDS)-0833, 2021). A site's number counts its element's sites in the structure's order.", "Spin–orbit coupling is left out, which can move the gradients at and beside Pt. In our tests it moved some heavy elements' by next to nothing, and Bi's in Bi₂Se₃ by over half."], "caution": "Some of these results are doubtful; see the notes after them.", "structure": {"cell": {"a": 5.396, "b": 10.693, "c": 3.942}, "sites": [["Pt", "2a", 0, 0, 0], ["Pt", "4g", 0.0391, 0.2579, 0], ["Pt", "4h", 0.2143, 0.6125, 0.5], ["Cu", "4h", 0.2094, 0.8659, 0.5], ["Ga", "2c", 0, 0.5, 0]], "relaxed_in": "r²SCAN", "starting_structure": "a calculated one from the Alexandria database"}, "values": {"sites": {"Pt1": {"Vzz_1e21_V_per_m2": 8.34, "asymmetry": 0.19, "Vzz_axis": "at 54° to its shortest bond (to Cu)"}, "Pt2": {"Vzz_1e21_V_per_m2": -3.88, "asymmetry": 0.08, "Vzz_axis": "at 65° to its shortest bond (to Ga)"}, "Pt3": {"Vzz_1e21_V_per_m2": 7.9, "asymmetry": 0.34, "Vzz_axis": "at 50° to its shortest bond (to Ga)"}, "Cu": {"Vzz_1e21_V_per_m2": 1.08, "asymmetry": 0.59, "isotope": "63Cu", "quadrupole_coupling_size_MHz": 5.76, "highest_NQR_line_MHz": 3.04}, "Ga": {"Vzz_1e21_V_per_m2": 4.5, "asymmetry": 0.75, "isotope": "69Ga", "quadrupole_coupling_size_MHz": 18.6, "highest_NQR_line_MHz": 10.1}}}, "ground_state": {"method": "r²SCAN", "program": "dft", "energy_above_hull_meV_per_atom": 16, "magnetic_order": "none"}, "notes_on_the_results": {"notes": ["By Löwdin's projections in the DFT code, Pt1's d orbitals hold 9.07 electrons, and dxy + dx²−y² − (dxz + dyz)/2 − dz² is −0.09, with z along the axis of Vzz; Pt2's d orbitals hold 9.07 electrons, and dxy + dx²−y² − (dxz + dyz)/2 − dz² is +0.09, with z along the axis of Vzz; Pt3's d orbitals hold 9.07 electrons, and dxy + dx²−y² − (dxz + dyz)/2 − dz² is −0.08, with z along the axis of Vzz. These counts move charge from anions to cations, so they compare only between sites with like neighbours, and to about 0.03 electron. A positive imbalance makes Vzz more positive, but uneven p orbitals, which aren't counted, often outweigh it.", "The gradient at Pt1, Pt2 and Pt3 is what is left of large parts that cancel.", "At Cu and Ga, a coarser mesh of k-points may change the gradient by up to a quarter, or by 0.04 × 10²¹ V/m² where it is small.", "We haven't compared a gradient at Pt1, Pt2 and Pt3 with measurement, so the known error doesn't cover it."]}, "run_times": {"this_property": ["r²SCAN single point with electric field gradients (16 atoms, 800 k-points): 3.6 min on 4 vCPUs (Intel Xeon).", "r²SCAN single point with electric field gradients on a coarser k-mesh as a check (16 atoms, 420 k-points): 2.1 min on 4 vCPUs (Intel Xeon).", "r²SCAN single point (16 atoms, 420 k-points): 57 s on 16 vCPUs (Intel Xeon).", "Together these used 38 vCPU-minutes."]}}